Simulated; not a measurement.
{"formula": "CaIrIn", "space_group": "Pnma", "property": "Mössbauer parameters", "of": {"nucleus": "193Ir"}, "method": {"name": "r²SCAN", "program": "dft", "known_error": "These runs use's own PAW data, which differ from the ground state's."}, "notes": ["Spin–orbit coupling is left out, which can move the gradients at and beside Ir and In. In our tests it moved some heavy elements' by next to nothing, and Bi's in Bi₂Se₃ by over half.", "Where the asymmetry is near 1, the signs and Vzz's axis say little."], "structure": {"cell": {"a": 7.298, "b": 4.342, "c": 8.257}, "sites": [["Ca", "4c", 0.0242, 0.25, 0.1759], ["Ir", "4c", 0.2768, 0.25, 0.8793], ["In", "4c", 0.1517, 0.25, 0.5687]], "relaxed_in": "r²SCAN", "starting_structure": "a guess, made by putting other elements into another crystal's structure, and relaxing or resizing it with learned potentials"}, "values": {"sites": {"Ir": {"isomer_shift_mm_per_s": 0.88, "quadrupole_splitting_mm_per_s": -1.59, "Vzz_1e21_V_per_m2": -9.11, "asymmetry": 0.91, "Vzz_axis": "towards a neighbouring In"}}}, "ground_state": {"method": "r²SCAN", "program": "dft", "energy_above_hull_meV_per_atom": 39, "magnetic_order": "none"}, "notes_on_the_results": {"notes": ["The parameters are for atoms at rest. Velocities are for the γ ray of 73 keV. The splitting has the sign of eQVzz, for the ground level's tabulated quadrupole moment Q of +751 mb (Stone, IAEA, INDC(NDS)-0833, 2021).", "By Löwdin's projections in the DFT code, Ir's d orbitals hold 8.36 electrons, and dxy + dx²−y² − (dxz + dyz)/2 − dz² is +0.09, with z along the axis of Vzz. These counts move charge from anions to cations, so they compare only between sites with like neighbours, and to about 0.03 electron. A positive imbalance makes Vzz more positive, but uneven p orbitals, which aren't counted, often outweigh it.", "The isomer shift is against Ir metal, from the density at the nucleus by a straight line that is fitted to the measured shifts of 7 sites. So few sites make the known error itself unsure, and five of them are complex ions, which we calculated in salts of our own choice."]}, "run_times": {"this_property": ["r²SCAN single point with electric field gradients (12 atoms, 756 k-points): 76 s on 4 vCPUs (Intel Xeon).", "r²SCAN single point with electric field gradients on a coarser k-mesh as a check (12 atoms, 360 k-points): 36 s on 4 vCPUs (Intel Xeon).", "r²SCAN single point (12 atoms, 360 k-points): 13 s on 16 vCPUs (AMD EPYC).", "Together these used 11 vCPU-minutes."]}}